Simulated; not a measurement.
{"about": "The threshold displacement energy is the least kinetic energy that one atom of a crystal has to be given for a defect to be left behind. It decides which ions and electrons damage the crystal in plasma etching, ion implantation and electron microscopy, and it depends strongly on the direction of the kick.", "case": "B, bonded to 3 N, in BN (hexagonal BN structure), kicked in one direction (random direction 5, along [0.37 −1 0.63 0.62], 58° from pointing at a bonded neighbour)", "series": ["Displacing B, bonded to 3 N, in BN (hexagonal BN structure), as the kick's direction (indexed in hexagonal axes) changes", "Displacing an atom A, bonded to 3 X, in crystals AX of the hexagonal BN structure, with the kick's direction fixed (random direction 5, along [0.37 −1 0.63 0.62], 58° from pointing at a bonded neighbour), as the crystal changes"], "method": "Born–Oppenheimer molecular dynamics in r²SCAN, in VASP (plane waves to 400 eV, the PAW files B_GW, N_GW_new, the Γ point alone, no spin, and Gaussian smearing of 0.1 eV), in a cell of 192 atoms at the lattice constants of r²SCAN+rVV10. One atom of the relaxed crystal is given the kick, and our own velocity Verlet integrator moves the atoms on VASP's forces. Friction on the half of the atoms that lie farthest from the kick stands in for the rest of the crystal. A trajectory ends once every atom is back on a site of its own element, though not necessarily its first one, or once the damage has stopped changing. What is left is then relaxed, and counts as damage if an atom is still out of place and the cell lies over 0.5 eV above the perfect one. The kick is raised in strides of 20%, or more while no atom gets far, and the first stride that leaves damage is halved. Where an atom first went over 1.8 bonds and came back, at under two thirds of the threshold, the kicks 9.5% on either side are tried too. This is the bulk crystal, in which the next layer stops an atom that would leave a monolayer.", "limits": "The nuclei are classical and start at rest, with no thermal or zero-point motion, which would blur the threshold. The electrons stay in their lowest state without spin, so excited states and doping play no part. The cell as a whole is neutral, though a vacancy and an interstitial in it can take opposite charges. Damage counts as lasting if it's still there at the end, however small the barrier to its healing, so much of it may not survive at room temperature. A stronger kick doesn't always leave more damage, and a narrow window of damage can be missed between the kicks that were tried, or below them.", "tests_of_the_method": "The cell's size, the friction and the rules for ending a trajectory were tested without DFT, on 180 thresholds in eight classical models of Si, diamond, SiC, GaN, CdTe, quartz and MgO, against longer runs in cells of about 4,000 atoms with no friction, and with the damage relaxed in both. Of the thresholds for any damage, 60% were the same and 86% within 20%, but 8% differed by over a factor of 1.5, and those for a vacancy and an interstitial did about as well. In the same models a search in steps of 9.5% found a lower window of damage in a tenth of the cases, a median 30% lower. The PAW files' errors at short range are from two free atoms' energy in r²SCAN, in VASP at 400 eV, less that with all electrons, in PySCF. Of 24 relaxed vacancy–interstitial pairs that were drawn at random (in Al2O3, AlN, GaAs, Ge, MgO, Si3N4, SiC, SiGe, SiO2), and run for 0.5 ps at about 250 K, 24 lasted. ", "lab_check": "In crystals of this sort these thresholds haven't been checked against measurements. In oxides, the same method's least thresholds for O came out 60% and 72% under two measured ones.", "crystal_in_r²SCAN": {"name": "BN (hexagonal BN structure)", "axes_in_which_directions_are_indexed_Å": {"a": [2.498, 0.0, 0.0], "b": [-1.249, 2.164, 0.0], "c": [0.0, 0.0, 6.498]}, "volume_per_atom_Å³": 8.78, "masses_Da": {"B": 10.81, "N": 14.01}, "shortest_distance_between_the_supercell's_images_Å": 13.0, "the_struck_atom's_bonds_Å": {"N": [1.44, 1.44, 1.44]}, "note": "The cell, and so its axes and volume, are r²SCAN+rVV10's.", "the_struck_atom's_Bader_charge": 2.22, "mean_Bader_charges": {"B": 2.21, "N": -2.22}}, "direction": {"name": "random direction 5, along [0.37 −1 0.63 0.62], 58° from pointing at a bonded neighbour", "unit_vector": [0.253, -0.635, 0.73], "atoms_near_its_line": [{"element": "N", "ahead_Å": 0.14, "aside_Å": 1.44}, {"element": "N", "ahead_Å": 0.77, "aside_Å": 1.22}, {"element": "N", "ahead_Å": 4.06, "aside_Å": 0.55}, {"element": "B", "ahead_Å": 4.2, "aside_Å": 1.1}, {"element": "B", "ahead_Å": 4.84, "aside_Å": 1.32}]}, "threshold_displacement_energy_in_r²SCAN": {"for_any_lasting_damage": {"eV": 37.4, "between_eV": [35.7, 39.1]}, "for_a_vacancy_and_an_interstitial": {"eV": 37.4, "between_eV": [35.7, 39.1]}, "about": "Each is the middle of the two kicks that it lies between. The second needs an empty site: one that is left over when as many sites as possible are each given an atom of their own, within 0.8 of their shortest bond, or 0.65 for an atom of another element that has a nearer site. The second is usually sought up to three times the first, or 153 eV. The first also counts switched bonds and swapped atoms, if they cost over 0.5 eV. Either counts damage among any of the crystal's elements, and not only the struck one."}, "kicks_tried_in_r²SCAN": [{"kick_eV": 11.9, "outcome": "no damage: the crystal healed", "farthest_move_of_the_struck_atom_Å": 1.43, "most_kinetic_energy_of_another_atom_eV": 1.3, "fs": 103, "steps": 61, "drift_in_energy_as_percent_of_the_kick": 1.3}, {"kick_eV": 14.3, "outcome": "no damage: the crystal healed", "farthest_move_of_the_struck_atom_Å": 1.69, "most_kinetic_energy_of_another_atom_eV": 1.5, "fs": 95, "steps": 59, "drift_in_energy_as_percent_of_the_kick": 0.8}, {"kick_eV": 17.2, "outcome": "no damage: the crystal healed", "farthest_move_of_the_struck_atom_Å": 2.07, "most_kinetic_energy_of_another_atom_eV": 1.6, "fs": 119, "steps": 76, "drift_in_energy_as_percent_of_the_kick": 1.9}, {"kick_eV": 18.8, "outcome": "no damage: the crystal healed", "farthest_move_of_the_struck_atom_Å": 2.32, "most_kinetic_energy_of_another_atom_eV": 1.5, "fs": 128, "steps": 82, "drift_in_energy_as_percent_of_the_kick": -0.1}, {"kick_eV": 20.6, "outcome": "no damage: the crystal healed", "farthest_move_of_the_struck_atom_Å": 2.67, "most_kinetic_energy_of_another_atom_eV": 2.2, "fs": 103, "steps": 73, "drift_in_energy_as_percent_of_the_kick": 0.9}, {"kick_eV": 22.6, "outcome": "no damage: the crystal healed", "farthest_move_of_the_struck_atom_Å": 2.96, "most_kinetic_energy_of_another_atom_eV": 2.5, "fs": 108, "steps": 80, "drift_in_energy_as_percent_of_the_kick": -0.1}, {"kick_eV": 24.8, "outcome": "no damage: the crystal healed", "farthest_move_of_the_struck_atom_Å": 3.15, "most_kinetic_energy_of_another_atom_eV": 2.2, "fs": 185, "steps": 113, "drift_in_energy_as_percent_of_the_kick": 0.2}, {"kick_eV": 29.7, "outcome": "no damage: the crystal healed", "farthest_move_of_the_struck_atom_Å": 3.62, "most_kinetic_energy_of_another_atom_eV": 3.1, "fs": 210, "steps": 128, "drift_in_energy_as_percent_of_the_kick": 0.5}, {"kick_eV": 35.7, "outcome": "no damage: the crystal healed", "farthest_move_of_the_struck_atom_Å": 4.87, "most_kinetic_energy_of_another_atom_eV": 5.7, "fs": 249, "steps": 151, "drift_in_energy_as_percent_of_the_kick": -0.5}, {"kick_eV": 39.1, "outcome": "damage (empty sites: 1 B; atoms between sites or sharing one: 1 B)", "farthest_move_of_the_struck_atom_Å": 5.57, "most_kinetic_energy_of_another_atom_eV": 7.2, "stored_energy_eV": 15.92, "fs": 263, "steps": 154, "drift_in_energy_as_percent_of_the_kick": -0.1}, {"kick_eV": 42.8, "outcome": "damage (empty sites: 1 B; atoms between sites or sharing one: 1 B)", "farthest_move_of_the_struck_atom_Å": 5.72, "most_kinetic_energy_of_another_atom_eV": 8.9, "stored_energy_eV": 15.39, "fs": 263, "steps": 154, "drift_in_energy_as_percent_of_the_kick": -0.5}], "course_of_the_weakest_damaging_kick_in_r²SCAN": {"kick_eV": 39.1, "columns": ["fs", "the struck atom's distance from its site, Å", "its kinetic energy, eV", "the cell's potential energy, eV"], "rows": [[2.13, 0.55, 35.45, 3.64], [2.99, 0.77, 33.3, 5.69], [4.8, 1.19, 29.54, 9.14], [6.71, 1.62, 26.12, 12.33], [10.36, 2.37, 21.45, 16.7], [14.99, 3.2, 12.74, 24.25], [22.89, 3.64, 1.72, 24.34], [35.22, 3.89, 1.88, 29.6], [51.01, 4.3, 1.8, 30.71], [77.38, 5.26, 0.63, 26.21], [114.76, 5.48, 0.23, 24.81], [171.68, 5.41, 0.04, 23.86], [257.9, 5.54, 0.08, 22.1]], "highest_potential_energy": {"eV": 31.18, "as_percent_of_the_kick": 80, "fs": 56.9, "the_struck_atom's_distance_from_its_site_Å": 4.52}, "most_kinetic_energy_of_another_atom": {"element": "N", "eV": 7.24, "fs": 19.5}, "closest_approaches_Å": {"B–B": 1.21, "B–N": 1.02, "N–N": 2.11}, "error_of_the_PAW_files_for_two_free_atoms_that_close_as_percent_of_the_kick": {"B–B": -0.1, "B–N": -0.2}}, "what_it_leaves_in_r²SCAN": {"kick_eV": 39.1, "the_struck_atom_ends": "between sites, 5.9 Å from its start", "empty_sites": [{"element": "B", "from_the_struck_atom's_site_Å": 0.0}], "atoms_out_of_place": 1, "those_atoms": [{"atom": "the struck B (number 0)", "moved_Å": 5.88, "nearest_site": "N", "from_that_site_Å": 1.38, "from_the_nearest_empty_site_or_its_periodic_image_Å": 5.88, "neighbours_Å": [["N", 1.41], ["B", 1.72]]}], "atoms_that_took_a_like_atom's_site": 0, "stored_energy_eV": 15.92, "stored_as_percent_of_the_kick": 41}, "energies_by_method": {"about": "Single points in VASP, without spin, on the r²SCAN structures from the kick of 39.1 eV, each less the perfect cell's energy in the same method. They show how far the methods agree on the energies behind the threshold, and aren't thresholds themselves.", "potential_energy_of_its_highest_frame": {"r²SCAN": {"eV": 31.19}, "PBEsol": {"eV": 29.58, "percent_over_r²SCAN": -5.1}, "RPBE": {"eV": 29.72, "percent_over_r²SCAN": -4.7}, "HSE06": {"eV": 32.56, "percent_over_r²SCAN": 4.4}, "with_other_settings": {"r²SCAN on four k-points": {"eV": 31.21, "percent_over_r²SCAN": 0.1}}, "the_methods_agree_on_its_sign": true}, "energy_stored_in_the_relaxed_damage": {"r²SCAN": {"eV": 15.92}, "PBEsol": {"eV": 15.19, "percent_over_r²SCAN": -4.6}, "RPBE": {"eV": 15.18, "percent_over_r²SCAN": -4.7}, "HSE06": {"eV": 17.1, "percent_over_r²SCAN": 7.4}, "with_other_settings": {"r²SCAN on four k-points": {"eV": 15.94, "percent_over_r²SCAN": 0.1}}, "the_methods_agree_on_its_sign": true}, "spin": "In r²SCAN, from parallel moments on the atoms around the damage, spin lowers its energy by 1.08 eV (7%), with a net moment of 2.0 μB."}, "projectiles_from_r²SCAN's_threshold_for_any_damage": {"about": "The least energy with which each could hand a free atom of this element 37.4 eV, in one head-on collision. These aren't a real ion's thresholds: it loses energy on its way in and pushes on several atoms at once, but in a compound can hand on more by way of another element's atom.", "ions_eV": {"H": 120.0, "He": 47.4, "B": 37.4, "F": 40.5, "Ar": 55.8, "As": 84.9, "Xe": 133.0}, "electron_keV": 159.0}, "structures": {"about": "Lengths are in Å, positions are Cartesian, and atoms are counted from 0.", "primitive_cell": {"symbols": ["B", "B", "N", "N"], "cell": [[2.4985, 0.0, 0.0], [-1.2492, 2.1637, 0.0], [0.0, 0.0, 6.4979]], "positions": [[0.0, 1.4425, 1.6245], [1.2492, 0.7212, 4.8734], [0.0, 1.4425, 4.8734], [1.2492, 0.7212, 1.6245]]}, "struck_atom_of_the_primitive_cell": 0, "supercell_in_primitive_vectors": [[0, 0, 2], [5, 4, 1], [-1, 4, 1]], "struck_atom_of_the_supercell": {"number": 0, "starts_at": [0.0, 1.442, 1.624]}, "supercell_after_the_kick_of_39.1_eV": {"symbols": ["B", "B", "N", "N", "B", "B", "N", "N", "B", "B", "N", "N", "B", "B", "N", "N", "B", "B", "N", "N", "B", "B", "N", "N", "B", "B", "N", "N", "B", "B", "N", "N", "B", "B", "N", "N", "B", "B", "N", "N", "B", "B", "N", "N", "B", "B", "N", "N", "B", "B", "N", "N", "B", "B", "N", "N", "B", "B", "N", "N", "B", "B", "N", "N", "B", "B", "N", "N", "B", "B", "N", "N", "B", "B", "N", "N", "B", "B", "N", "N", "B", "B", "N", "N", "B", "B", "N", "N", "B", "B", "N", "N", "B", "B", "N", "N", "B", "B", "N", "N", "B", "B", "N", "N", "B", "B", "N", "N", "B", "B", "N", "N", "B", "B", "N", "N", "B", "B", "N", "N", "B", "B", "N", "N", "B", "B", "N", "N", "B", "B", "N", "N", "B", "B", "N", "N", "B", "B", "N", "N", "B", "B", "N", "N", "B", "B", "N", "N", "B", "B", "N", "N", "B", "B", "N", "N", "B", "B", "N", "N", "B", "B", "N", "N", "B", "B", "N", "N", "B", "B", "N", "N", "B", "B", "N", "N", "B", "B", "N", "N", "B", "B", "N", "N", "B", "B", "N", "N", "B", "B", "N", "N"], "cell": [[0.0, 0.0, 12.9958], [7.4954, 8.6549, 6.4979], [-7.4954, 8.6549, 6.4979]], "positions": [[4.95, -1.43, 3.0], [1.24, 0.73, 4.96], [0.0, 1.45, 4.91], [1.31, 0.63, 1.53], [0.0, 1.39, 8.13], [1.25, 0.73, 11.38], [0.0, 1.45, 11.38], [1.25, 0.68, 8.16], [-1.23, 3.53, 8.04], [0.0, 2.89, 11.44], [-1.25, 3.61, 11.48], [0.01, 2.83, 8.09], [-1.26, 3.56, 14.67], [0.0, 2.89, 17.85], [-1.25, 3.62, 17.84], [-0.03, 2.93, 14.69], [-2.48, 5.62, 7.94], [-1.25, 5.05, 11.49], [-2.5, 5.75, 11.52], [-1.23, 4.99, 7.97], [-2.51, 5.74, 14.66], [-1.25, 5.05, 17.83], [-2.5, 5.78, 17.85], [-1.26, 5.03, 14.66], [-3.83, 7.94, 7.94], [-2.52, 7.23, 11.22], [-3.78, 7.96, 11.6], [-2.48, 7.16, 8.09], [-3.75, 7.9, 14.66], [-2.5, 7.22, 17.83], [-3.75, 7.94, 17.85], [-2.5, 7.18, 14.68], [-5.04, 10.06, 8.03], [-3.76, 9.39, 11.53], [-5.01, 10.12, 11.49], [-3.74, 9.34, 7.98], [-5.0, 10.06, 14.66], [-3.75, 9.39, 17.84], [-5.0, 10.11, 17.85], [-3.75, 9.34, 14.67], [1.26, 3.56, 8.1], [2.5, 2.89, 11.37], [1.25, 3.61, 11.4], [2.5, 2.85, 8.14], [1.23, 3.54, 14.64], [2.49, 2.9, 17.91], [1.25, 3.62, 17.87], [2.5, 2.84, 14.59], [0.03, 5.72, 8.0], [1.25, 5.06, 11.41], [0.0, 5.78, 11.43], [1.26, 5.01, 8.07], [-0.01, 5.73, 14.65], [1.25, 5.05, 17.84], [0.0, 5.78, 17.83], [1.24, 5.01, 14.65], [-1.15, 7.94, 7.93], [0.0, 7.23, 11.48], [-1.23, 7.96, 11.51], [0.03, 7.17, 7.97], [-1.25, 7.9, 14.66], [0.0, 7.22, 17.82], [-1.25, 7.94, 17.84], [0.0, 7.18, 14.65], [-2.49, 10.07, 8.01], [-1.24, 9.39, 11.49], [-2.5, 10.11, 11.45], [-1.23, 9.34, 7.98], [-2.5, 10.06, 14.66], [-1.25, 9.39, 17.83], [-2.5, 10.11, 17.84], [-1.25, 9.34, 14.65], [-3.74, 12.23, 14.64], [-2.5, 11.55, 17.84], [-3.75, 12.27, 17.85], [-2.49, 11.5, 14.65], [-3.76, 12.22, 21.09], [-2.5, 11.55, 24.41], [-3.75, 12.27, 24.39], [-2.5, 11.49, 21.07], [2.52, 5.73, 8.09], [3.75, 5.06, 11.37], [2.5, 5.78, 11.39], [3.76, 5.01, 8.12], [2.49, 5.72, 14.63], [3.75, 5.06, 17.87], [2.5, 5.78, 17.85], [3.74, 5.0, 14.62], [1.29, 7.9, 8.02], [2.5, 7.22, 11.41], [1.26, 7.94, 11.45], [2.52, 7.18, 8.07], [1.25, 7.89, 14.64], [2.5, 7.22, 17.84], [1.25, 7.94, 17.83], [2.49, 7.17, 14.64], [0.03, 10.08, 8.03], [1.25, 9.39, 11.43], [0.01, 10.11, 11.45], [1.26, 9.34, 8.05], [0.0, 10.06, 14.64], [1.25, 9.38, 17.84], [0.0, 10.11, 17.83], [1.25, 9.33, 14.63], [-1.24, 12.22, 14.63], [0.0, 11.55, 17.85], [-1.25, 12.27, 17.85], [0.01, 11.5, 14.63], [-1.25, 12.22, 21.09], [0.0, 11.55, 24.4], [-1.25, 12.27, 24.38], [0.0, 11.5, 21.08], [-2.48, 14.4, 14.62], [-1.25, 13.72, 17.86], [-2.5, 14.43, 17.87], [-1.24, 13.66, 14.62], [-2.5, 14.38, 21.13], [-1.25, 13.71, 24.37], [-2.5, 14.43, 24.36], [-1.25, 13.66, 21.12], [3.77, 7.91, 8.1], [5.0, 7.22, 11.37], [3.75, 7.94, 11.38], [5.01, 7.18, 8.12], [3.74, 7.88, 14.63], [5.0, 7.22, 17.87], [3.75, 7.94, 17.86], [4.99, 7.16, 14.64], [2.52, 10.07, 8.1], [3.75, 9.39, 11.37], [2.5, 10.11, 11.38], [3.75, 9.34, 8.11], [2.5, 10.04, 14.61], [3.75, 9.38, 17.89], [2.5, 10.1, 17.87], [3.75, 9.33, 14.61], [1.25, 12.21, 14.59], [2.5, 11.55, 17.91], [1.25, 12.27, 17.88], [2.5, 11.49, 14.58], [1.25, 12.23, 21.12], [2.5, 11.55, 24.35], [1.25, 12.27, 24.36], [2.49, 11.51, 21.12], [0.0, 14.39, 14.59], [1.25, 13.72, 17.9], [0.0, 14.43, 17.89], [1.26, 13.65, 14.57], [0.0, 14.38, 21.14], [1.25, 13.71, 24.35], [0.0, 14.43, 24.35], [1.25, 13.67, 21.14], [-1.22, 16.58, 14.61], [0.0, 15.88, 17.91], [-1.25, 16.6, 17.88], [0.01, 15.81, 14.58], [-1.25, 16.54, 21.14], [0.0, 15.88, 24.36], [-1.25, 16.6, 24.37], [0.0, 15.82, 21.16], [5.03, 10.08, 8.14], [6.25, 9.39, 11.37], [5.0, 10.11, 11.35], [6.19, 9.32, 8.14], [5.0, 10.04, 14.6], [6.25, 9.38, 17.91], [5.0, 10.1, 17.91], [6.25, 9.33, 14.63], [3.75, 12.18, 14.53], [5.0, 11.54, 17.96], [3.74, 12.26, 17.96], [5.01, 11.48, 14.55], [3.74, 12.23, 21.14], [5.0, 11.55, 24.33], [3.75, 12.27, 24.34], [4.98, 11.52, 21.15], [2.5, 14.36, 14.51], [3.75, 13.7, 17.99], [2.5, 14.44, 17.94], [3.76, 13.64, 14.48], [2.49, 14.39, 21.16], [3.74, 13.71, 24.33], [2.5, 14.43, 24.34], [3.74, 13.68, 21.16], [1.23, 16.57, 14.53], [2.49, 15.89, 18.02], [1.24, 16.6, 17.98], [2.51, 15.8, 14.48], [1.25, 16.55, 21.16], [2.49, 15.88, 24.34], [1.25, 16.6, 24.35], [2.5, 15.83, 21.17]]}}, "run_times": ["r²SCAN+rVV10 relaxation of the crystal's own cell in VASP (4 atoms): 203 s on 16 vCPUs (Intel Xeon).", "r²SCAN relaxation in VASP (192 atoms): 272 s on 32 vCPUs (Intel Xeon).", "a leg of a r²SCAN trajectory in VASP, 17 runs (192 atoms): 1,071 to 3,734 s each on 32 vCPUs (AMD EPYC, Intel Xeon).", "r²SCAN relaxation after a trajectory, in VASP, 2 runs (192 atoms): 1,060 to 1,323 s each on 32 vCPUs (AMD EPYC).", "single points in VASP (r²SCAN, PBEsol, RPBE), 3 runs (192 atoms): 157 to 740 s each on 32 vCPUs (AMD EPYC).", "single point in VASP (r²SCAN), 4 runs (192 atoms): 243 to 769 s each on 32 vCPUs (AMD EPYC).", "single points in VASP (r²SCAN, HSE06), 3 runs (192 atoms): 625 to 1,608 s each on 32 vCPUs (AMD EPYC, Intel Xeon).", "r²SCAN single point in VASP, with Bader's charges by critic2 (192 atoms): 228 s on 32 vCPUs (AMD EPYC)."]}